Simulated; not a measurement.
{"formula": "K4ZnBi2", "space_group": "C222_1", "property": "electronic permittivity and Born charges", "method": {"name": "HSE06 perturbation theory, with the ions held, on the structure from r²SCAN+rVV10", "program": "dft", "known_error": "In our tests of HSE06 on 19 crystals without moments, the electronic permittivity was typically 2% from the measured one, and at worst 35% too low."}, "notes": ["The structure's stability wasn't tested in HSE06.", "The remaining notes are on the crystal's structure and ground state.", "The ground state's two gaps alone don't show whether spin–orbit coupling has inverted the bands.", "Without spin–orbit coupling, the gap in r²SCAN+rVV10 of a compound of Pb, Bi or Po can be far wider than the real one, as it is in PbTe and Bi₂Te₃.", "With spin–orbit coupling a gap in r²SCAN+rVV10 is usually too narrow, unless the bands are inverted, so it needn't be nearer the real one than the gap without."], "caution": "Some of these results are doubtful; see the notes after them.", "values": {"electronic_permittivity": null, "refractive_index": null, "principal_refractive_indices": null, "birefringence": null, "reflectance_below_the_gap": null, "electronic_polarisability_Å3_per_formula_unit": null, "electronic_permittivity_tensor": null, "born_charges_e": null}, "structure": {"cell": {"a": 6.237, "b": 10.455, "c": 17.098}, "sites": [["K", "4a", 0.1148, 0, 0], ["K", "4b", 0, -0.0011, 0.25], ["K", "8c", 0.1035, 0.3352, 0.8954], ["Zn", "4b", 0, 0.3353, 0.25], ["Bi", "8c", 0.1127, 0.326, 0.107]], "relaxed_in": "r²SCAN+rVV10", "starting_structure": "a measured one from the Crystallography Open Database"}, "ground_state": {"method": "r²SCAN+rVV10", "program": "dft", "energy_above_hull_meV_per_atom": 0, "magnetic_order": "none"}, "notes_on_the_results": {"notes": ["Those differ slightly, which adds to the error of any difference between the runs, and can by itself fail a check.", "The numbers that follow are only as calculated, and are too unsure to count as results. The response to a field didn't converge with the k-points of our usual mesh, and no finer one was run.", "Electronic permittivity ε∞, with the ions held: 5.42 along a, 5.27 along b and 7.82 along c, with a mean of 6.17. Well below the gap and above the vibrations, the mean gives a refractive index of 2.484, and the birefringence is 0.502.", "Born charges in e, as means over directions: K1 +1.29, K2 +1.02 (principal values +0.75, +1.15 and +1.17), K3 +0.96 (principal values +0.80, +0.86 and +1.21), Zn +0.31 (principal values −0.75, −0.72 and +2.40), Bi −2.27 (principal values −3.37, −1.77 and −1.67).", "Where the gap without exact exchange is narrow or closed, as it is here, HSE06's electronic permittivity can be far off.", "Spin–orbit coupling may invert the bands, and these values, which leave it out, could then be far off."]}, "run_times": {"this_property": ["HSE06 single point (14 atoms, 16 k-points): 32 s on 16 vCPUs (AMD EPYC).", "HSE06 DFPT permittivity and Born charges with their ground state (14 atoms, 16 k-points): 19 min on 32 vCPUs (AMD EPYC).", "r²SCAN DFPT permittivity and Born charges with their ground state (14 atoms, 16 k-points): 2.5 min on 16 vCPUs (AMD EPYC).", "r²SCAN DFPT permittivity and Born charges with their ground state (14 atoms, 42 k-points, 168-point k-mesh for the density and further k-points of its own for the field's response): 2.1 min on 16 vCPUs (AMD EPYC).", "Together these used 11 vCPU-hours."]}}